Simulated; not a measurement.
{"material": "amorphous Y₂O₃ on monolayer MoS₂", "family": "amorphous insulators on monolayer channels", "design": {"channel": "MoS2", "host": "Y", "guest": null, "share": 0.3, "nitrogen": 0}, "what": "one periodic stack of amorphous Y₂O₃ and monolayer MoS₂, with two interfaces", "formula": "Mo12Y44H8O70S24", "method": "A stack is periodic, with one perfect trigonal prismatic sheet of 12 formula units between the two faces of a film of the insulator. The film was melted and quenched alone by the learned potential PET-MAD, with every mass set to 25 u, and four hydrogens on each face, which extra anions balance (two H₂O in an oxide). Restraints kept it within 21 Å, the anions apart, and each hydrogen on an anion near its face. That potential, with D3's dispersion, laid the sheet on the film and set the stack's height. Then r²SCAN+rVV10 relaxed its atoms for up to about eight steps at Γ, and r²SCAN at one other k-point lined up the sheet and the film's middle by the potentials at their atoms. The insulator's edges are medians over 6 cells of the glass alone, which PET-MAD quenched and r²SCAN relaxed. They are from PBE0 with 1/ε∞ of exact exchange, in one snapshot of PET-MAD's zero-point and 300 K vibrations. The sheet is cut from the 2H crystal, as r²SCAN+rVV10 relaxes that. Its edges are the free sheet's in HSE06, each moved as spin–orbit coupling moves r²SCAN's. The code is our DFT code, but for the crystal, the spin–orbit shifts and the glass's ε∞, which are VASP's.", "check_against_measurements": {"summary": "This method failed its check, against 20 barriers for holes by photoemission on MoS₂ and WS₂ of one or more layers. A change of insulator was 1.31 eV off (root mean square), where 0.5 was allowed and predicting no change gives 1.28. The values were 1.0 eV off, and the worst, one each of TiO₂ and ZnO, 2.5 eV. Three changes of channel on silica were 0.95 eV off, against 0.57. Six conduction edges by internal photoemission were from 0.4 eV too low to 1.4 eV too high. These figures are from before hydrogen was tethered to the anions in the melt. The channel's gap, which the barrier for electrons subtracts, is unchecked, as are the density, the permittivity and the bonds.", "properties": {}}, "caveats": ["The barriers rest on the dipoles of the film's faces, which the potential and the assumed amount of hydrogen set, and the standard errors leave that out. The potential feels no long-range field, and nothing keeps a film unpolarised. So a stack's barriers are for the film's middle, between faces whose own can differ by 2 eV. An insulator that is grown on a sheet may meet it quite differently, and its screening of the sheet's gap isn't included.", "A stack has a gap if r²SCAN gives it over 0.3 eV at its one k-point. The others are averaged in, and the mean is unsound if they are the majority.", "By our own rule, a cell is partly crystallised if its cations' strongest Bragg peak is over half a perfect crystal's. Glassy ones have 0.15 to 0.4 of it, and some lie between.", "The hybrid's gaps of these glasses can miss those of real films by about 2 eV either way. Silica's is 9.9 eV against a measured 8.9 (Afanas'ev and Stesmans, 2000).", "The quick quench leaves defects in some films, such as molecules of water, or silicon with under four anions."], "caution": "Some of these results are doubtful; see the notes after them.", "this_stack": {"electron_barrier_ev": 3.188, "hole_barrier_ev": 0.186, "r2scan_gap_at_one_k_point_ev": 0.906}, "mean_of_all_stacks": {"electron_barrier_ev": 3.442, "hole_barrier_ev": -0.067, "percent_with_a_gap": 93.75}, "partly_crystallised": false, "strongest_bragg_peak_of_the_cations": 0.473, "closest_pair_across_without_hydrogen": {"atoms": "S–O", "angstrom": 2.83}, "hydrogens_on_no_anion": 0, "oxygens_with_two_or_more_hydrogens": 0, "quench_ps": 14.1, "structure_from_learned_potential": {"lattice_angstrom": [[11.0, 0.0, 0.0], [-5.5, 9.526, 0.0], [0.0, 0.0, 24.974]], "sites_fractional": [["Mo", 0.1691, 0.673, 0.053], ["S", 0.8369, 0.3394, 0.9919], ["S", 0.8356, 0.3392, 0.1167], ["Mo", 0.3364, 0.0081, 0.0534], ["S", 0.0024, 0.6722, 0.9913], ["S", 0.0034, 0.6736, 0.1155], ["Mo", 0.169, 0.1716, 0.0556], ["S", 0.8361, 0.84, 0.9917], ["S", 0.8403, 0.842, 0.1157], ["Mo", 0.3373, 0.5071, 0.0556], ["S", 0.0043, 0.1733, 0.9924], ["S", 0.0018, 0.1731, 0.1172], ["Mo", 0.5029, 0.8393, 0.054], ["S", 0.1702, 0.5046, 0.9923], ["S", 0.1683, 0.5072, 0.1162], ["Mo", 0.5055, 0.3393, 0.0561], ["S", 0.1704, 0.0085, 0.9915], ["S", 0.1699, 0.005, 0.1168], ["Mo", 0.6705, 0.6728, 0.0547], ["S", 0.3387, 0.3399, 0.996], ["S", 0.3371, 0.34, 0.1182], ["Mo", 0.8376, 0.007, 0.0545], ["S", 0.5024, 0.6711, 0.9921], ["S", 0.504, 0.6739, 0.1171], ["Mo", 0.6699, 0.1733, 0.0544], ["S", 0.3368, 0.8405, 0.991], ["S", 0.3338, 0.8409, 0.1143], ["Mo", 0.8364, 0.5051, 0.0542], ["S", 0.5042, 0.175, 0.9922], ["S", 0.5028, 0.171, 0.1169], ["Mo", 0.0049, 0.841, 0.0534], ["S", 0.6693, 0.505, 0.9928], ["S", 0.6727, 0.5075, 0.1174], ["Mo", 0.0014, 0.3386, 0.0545], ["S", 0.6716, 0.0069, 0.9928], ["S", 0.6698, 0.006, 0.1167], ["O", 0.1679, 0.5028, 0.6845], ["O", 0.7413, 0.4765, 0.6971], ["Y", 0.5031, 0.2715, 0.3066], ["O", 0.3256, 0.089, 0.3474], ["Y", 0.2657, 0.6021, 0.3544], ["Y", 0.7681, 0.9168, 0.855], ["O", 0.8583, 0.2118, 0.371], ["Y", 0.4441, 0.9031, 0.7938], ["O", 0.8809, 0.6784, 0.3654], ["O", 0.2246, 0.9761, 0.5422], ["Y", 0.5659, 0.3971, 0.6326], ["O", 0.2977, 0.3201, 0.8801], ["Y", 0.3549, 0.9414, 0.4171], ["Y", 0.9923, 0.3381, 0.3052], ["O", 0.655, 0.6961, 0.8272], ["Y", 0.5109, 0.9454, 0.2927], ["O", 0.3882, 0.6795, 0.7989], ["O", 0.231, 0.6677, 0.4357], ["Y", 0.1341, 0.6183, 0.2245], ["O", 0.9272, 0.4323, 0.2431], ["Y", 0.9891, 0.949, 0.4424], ["O", 0.8931, 0.6054, 0.5074], ["O", 0.6307, 0.5088, 0.2891], ["O", 0.5674, 0.1148, 0.7463], ["O", 0.5685, 0.9426, 0.8718], ["Y", 0.6055, 0.0637, 0.6619], ["O", 0.326, 0.0058, 0.8163], ["O", 0.9161, 0.3931, 0.4584], ["Y", 0.3636, 0.671, 0.5008], ["Y", 0.8355, 0.3814, 0.5398], ["Y", 0.6486, 0.5947, 0.3779], ["O", 0.9832, 0.3685, 0.5887], ["Y", 0.3673, 0.2921, 0.4791], ["O", 0.1682, 0.1687, 0.4336], ["O", 0.225, 0.5211, 0.2702], ["Y", 0.7132, 0.6565, 0.5073], ["O", 0.9292, 0.4348, 0.7593], ["O", 0.4804, 0.5001, 0.746], ["Y", 0.2777, 0.3569, 0.7073], ["Y", 0.1062, 0.1843, 0.8336], ["Y", 0.2645, 0.7538, 0.656], ["O", 0.555, 0.486, 0.4544], ["O", 0.1575, 0.3649, 0.3659], ["Y", 0.0476, 0.2925, 0.4413], ["Y", 0.0305, 0.7962, 0.5594], ["Y", 0.4234, 0.1934, 0.7675], ["O", 0.8981, 0.8694, 0.5239], ["O", 0.3049, 0.8204, 0.3338], ["O", 0.5704, 0.0166, 0.3804], ["O", 0.7482, 0.3315, 0.843], ["O", 0.0299, 0.5379, 0.347], ["Y", 0.435, 0.5134, 0.8293], ["O", 0.6889, 0.2807, 0.6158], ["Y", 0.1085, 0.9047, 0.786], ["Y", 0.1192, 0.8594, 0.3252], ["O", 0.391, 0.7841, 0.2276], ["Y", 0.704, 0.9701, 0.5142], ["O", 0.5755, 0.1543, 0.2548], ["O", 0.0143, 0.1803, 0.2567], ["O", 0.1901, 0.129, 0.7602], ["O", 0.8392, 0.1779, 0.6938], ["O", 0.9904, 0.9537, 0.8433], ["Y", 0.8481, 0.5373, 0.2972], ["Y", 0.5581, 0.7167, 0.6178], ["O", 0.1334, 0.2159, 0.6363], ["O", 0.7126, 0.9832, 0.6017], ["Y", 0.2015, 0.424, 0.5927], ["O", 0.5502, 0.3771, 0.8219], ["Y", 0.777, 0.5102, 0.7823], ["O", 0.2053, 0.3879, 0.7889], ["O", 0.6827, 0.9493, 0.7805], ["O", 0.3962, 0.2385, 0.6835], ["Y", 0.1779, 0.1759, 0.3335], ["O", 0.39, 0.9858, 0.6281], ["O", 0.0283, 0.9181, 0.6355], ["Y", 0.7562, 0.9784, 0.378], ["Y", 0.4648, 0.5572, 0.2627], ["O", 0.8771, 0.0776, 0.4588], ["O", 0.6903, 0.1705, 0.5095], ["Y", 0.0011, 0.6137, 0.425], ["Y", 0.8885, 0.9395, 0.2616], ["O", 0.4866, 0.6431, 0.3413], ["O", 0.3525, 0.3332, 0.2849], ["O", 0.5753, 0.7366, 0.5315], ["O", 0.0271, 0.7159, 0.2583], ["O", 0.4858, 0.8165, 0.6846], ["O", 0.7043, 0.613, 0.5983], ["O", 0.9154, 0.721, 0.7569], ["Y", 0.9122, 0.4073, 0.6679], ["Y", 0.5974, 0.7417, 0.7456], ["Y", 0.8692, 0.7045, 0.6707], ["Y", 0.9043, 0.0385, 0.6483], ["O", 0.2217, 0.7789, 0.7442], ["Y", 0.7888, 0.1925, 0.7826], ["Y", 0.6971, 0.2331, 0.419], ["O", 0.4225, 0.2594, 0.5636], ["O", 0.7334, 0.7906, 0.4296], ["O", 0.9007, 0.1533, 0.8432], ["Y", 0.1638, 0.5583, 0.7674], ["O", 0.2429, 0.4188, 0.5052], ["O", 0.1216, 0.8541, 0.4212], ["O", 0.7091, 0.9521, 0.2932], ["O", 0.4126, 0.4886, 0.6348], ["O", 0.9536, 0.9829, 0.3535], ["O", 0.0231, 0.6522, 0.6307], ["O", 0.3166, 0.6628, 0.5849], ["O", 0.7013, 0.7413, 0.2258], ["O", 0.6775, 0.3754, 0.3654], ["O", 0.1059, 0.0008, 0.2707], ["Y", 0.2489, 0.0951, 0.6203], ["O", 0.4661, 0.9026, 0.4927], ["O", 0.7491, 0.8163, 0.6791], ["Y", 0.4659, 0.0786, 0.5384], ["O", 0.4571, 0.1545, 0.4573], ["H", 0.0902, 0.2101, 0.2313], ["H", 0.6575, 0.1992, 0.2323], ["H", 0.7257, 0.6873, 0.2023], ["H", 0.4313, 0.8247, 0.1934], ["H", 0.5884, 0.3425, 0.8495], ["H", 0.3326, 0.2924, 0.9102], ["H", 0.7938, 0.3304, 0.8757], ["H", 0.5339, 0.96, 0.9045]]}, "structure_after_r2scan": {"lattice_angstrom": [[11.0, 0.0, 0.0], [-5.5, 9.526, 0.0], [0.0, 0.0, 24.974]], "sites_fractional": [["Mo", 0.2274, 0.7278, 0.0562], ["S", 0.8935, 0.394, 0.9936], ["S", 0.8934, 0.3929, 0.1191], ["Mo", 0.3932, 0.0617, 0.0565], ["S", 0.0601, 0.7279, 0.9944], ["S", 0.0614, 0.7266, 0.1196], ["Mo", 0.2269, 0.2274, 0.0574], ["S", 0.8937, 0.8942, 0.9945], ["S", 0.8938, 0.8943, 0.1199], ["Mo", 0.3939, 0.5621, 0.0565], ["S", 0.0605, 0.2263, 0.9942], ["S", 0.06, 0.2279, 0.1195], ["Mo", 0.5599, 0.8942, 0.0558], ["S", 0.227, 0.5605, 0.9937], ["S", 0.2253, 0.5604, 0.119], ["Mo", 0.5615, 0.3951, 0.0575], ["S", 0.2262, 0.0613, 0.9943], ["S", 0.2276, 0.0612, 0.1201], ["Mo", 0.727, 0.7273, 0.0569], ["S", 0.3953, 0.395, 0.9957], ["S", 0.3943, 0.396, 0.1202], ["Mo", 0.8936, 0.0608, 0.0571], ["S", 0.561, 0.7275, 0.9934], ["S", 0.5607, 0.7286, 0.118], ["Mo", 0.7273, 0.2277, 0.0563], ["S", 0.3932, 0.8952, 0.9937], ["S", 0.3935, 0.8954, 0.1185], ["Mo", 0.8937, 0.5599, 0.0568], ["S", 0.5603, 0.2289, 0.9942], ["S", 0.5608, 0.2273, 0.1193], ["Mo", 0.0609, 0.8948, 0.0573], ["S", 0.727, 0.5605, 0.9944], ["S", 0.7286, 0.5611, 0.1197], ["Mo", 0.0594, 0.3933, 0.0562], ["S", 0.7282, 0.0612, 0.9939], ["S", 0.7258, 0.0602, 0.1192], ["O", 0.1545, 0.4856, 0.685], ["O", 0.7339, 0.4552, 0.6934], ["Y", 0.4754, 0.2516, 0.2972], ["O", 0.3101, 0.093, 0.3449], ["Y", 0.2321, 0.5907, 0.3535], ["Y", 0.7584, 0.9002, 0.8527], ["O", 0.8441, 0.1966, 0.3706], ["Y", 0.4336, 0.8844, 0.7933], ["O", 0.8108, 0.6251, 0.3906], ["O", 0.2131, 0.9612, 0.5385], ["Y", 0.5504, 0.3794, 0.631], ["O", 0.2881, 0.3034, 0.8838], ["Y", 0.3409, 0.9278, 0.4258], ["Y", 0.9554, 0.3325, 0.302], ["O", 0.6436, 0.6788, 0.8274], ["Y", 0.4904, 0.906, 0.2919], ["O", 0.38, 0.6611, 0.7986], ["O", 0.2215, 0.6678, 0.4348], ["Y", 0.1029, 0.6357, 0.2415], ["O", 0.8986, 0.4492, 0.2457], ["Y", 0.9804, 0.9417, 0.4406], ["O", 0.8798, 0.5832, 0.5123], ["O", 0.5966, 0.5098, 0.3002], ["O", 0.5559, 0.0963, 0.7459], ["O", 0.5615, 0.924, 0.873], ["Y", 0.5902, 0.0433, 0.6608], ["O", 0.3161, 0.9879, 0.8166], ["O", 0.8949, 0.3793, 0.455], ["Y", 0.3499, 0.6537, 0.5008], ["Y", 0.8186, 0.3563, 0.5383], ["Y", 0.5999, 0.6015, 0.3824], ["O", 0.9684, 0.3509, 0.589], ["Y", 0.345, 0.2735, 0.4786], ["O", 0.1518, 0.161, 0.4297], ["O", 0.182, 0.5059, 0.2693], ["Y", 0.7006, 0.6361, 0.5065], ["O", 0.9202, 0.4184, 0.7593], ["O", 0.4744, 0.4807, 0.7459], ["Y", 0.2672, 0.3391, 0.7069], ["Y", 0.0981, 0.1679, 0.8339], ["Y", 0.253, 0.7374, 0.6563], ["O", 0.5201, 0.4743, 0.454], ["O", 0.131, 0.3615, 0.3634], ["Y", 0.0296, 0.2812, 0.4405], ["Y", 0.0201, 0.7803, 0.5594], ["Y", 0.4122, 0.174, 0.7664], ["O", 0.8851, 0.8451, 0.5189], ["O", 0.2564, 0.7881, 0.3079], ["O", 0.5413, 0.9857, 0.3791], ["O", 0.7376, 0.3116, 0.8422], ["O", 0.0048, 0.5412, 0.3461], ["Y", 0.4268, 0.4942, 0.829], ["O", 0.6506, 0.2451, 0.607], ["Y", 0.0975, 0.8853, 0.7865], ["Y", 0.1219, 0.8842, 0.3236], ["O", 0.4078, 0.7427, 0.2239], ["Y", 0.6856, 0.9452, 0.5088], ["O", 0.5209, 0.1007, 0.2489], ["O", 0.9819, 0.1654, 0.2606], ["O", 0.1786, 0.1091, 0.7612], ["O", 0.8238, 0.162, 0.6916], ["O", 0.981, 0.9371, 0.8441], ["Y", 0.8094, 0.5336, 0.309], ["Y", 0.5456, 0.7009, 0.6171], ["O", 0.12, 0.1995, 0.637], ["O", 0.6959, 0.9637, 0.5988], ["Y", 0.1885, 0.4067, 0.5925], ["O", 0.5391, 0.355, 0.8224], ["Y", 0.764, 0.4895, 0.7793], ["O", 0.1986, 0.3712, 0.7892], ["O", 0.6727, 0.9318, 0.7793], ["O", 0.3825, 0.2201, 0.6828], ["Y", 0.1547, 0.1825, 0.326], ["O", 0.3724, 0.9668, 0.6282], ["O", 0.012, 0.9011, 0.6324], ["Y", 0.7468, 0.9709, 0.3749], ["Y", 0.436, 0.5545, 0.261], ["O", 0.8698, 0.0651, 0.4574], ["O", 0.6786, 0.1491, 0.5043], ["Y", 0.9806, 0.6038, 0.4289], ["Y", 0.8756, 0.9084, 0.2609], ["O", 0.4552, 0.6608, 0.3367], ["O", 0.3275, 0.3269, 0.2766], ["O", 0.559, 0.7137, 0.5313], ["O", 0.9638, 0.7315, 0.2673], ["O", 0.4744, 0.8011, 0.6853], ["O", 0.6898, 0.5966, 0.5974], ["O", 0.9023, 0.7014, 0.7557], ["Y", 0.9102, 0.3987, 0.6683], ["Y", 0.5858, 0.7227, 0.7448], ["Y", 0.8558, 0.688, 0.6692], ["Y", 0.8882, 0.0223, 0.6454], ["O", 0.2122, 0.7606, 0.7458], ["Y", 0.7784, 0.1742, 0.7803], ["Y", 0.6771, 0.2158, 0.4141], ["O", 0.4008, 0.2444, 0.563], ["O", 0.69, 0.7923, 0.4325], ["O", 0.8923, 0.1377, 0.842], ["Y", 0.1545, 0.5408, 0.7684], ["O", 0.2213, 0.4028, 0.5044], ["O", 0.109, 0.8446, 0.415], ["O", 0.6993, 0.9325, 0.2908], ["O", 0.3988, 0.4723, 0.6356], ["O", 0.9391, 0.9512, 0.3509], ["O", 0.015, 0.6393, 0.6324], ["O", 0.3032, 0.6443, 0.5852], ["O", 0.6681, 0.7181, 0.2198], ["O", 0.6642, 0.3186, 0.3437], ["O", 0.1051, 0.0184, 0.2639], ["Y", 0.2347, 0.0782, 0.6191], ["O", 0.4467, 0.8864, 0.4963], ["O", 0.7375, 0.8018, 0.6781], ["Y", 0.4656, 0.0753, 0.5416], ["O", 0.4473, 0.1445, 0.4579], ["H", 0.0681, 0.187, 0.2422], ["H", 0.6097, 0.1492, 0.2305], ["H", 0.6989, 0.6531, 0.2097], ["H", 0.4757, 0.7813, 0.1951], ["H", 0.5816, 0.3219, 0.849], ["H", 0.3334, 0.2637, 0.9045], ["H", 0.7951, 0.3106, 0.8712], ["H", 0.533, 0.9537, 0.9044]]}, "definitions": "The barrier for holes is the channel's valence edge less the insulator's, and that for electrons is the insulator's conduction edge less the channel's. By our own rule, the glass's valence edge passes over one filled level for every 20 anions, which in oxides usually puts it 0.2 to 0.7 eV under the highest, and with nitrogen can put it further. Its conduction edge passes over up to as many empty levels that are spread over fewer than ten atoms.", "notes_on_the_results": {"caveats": ["Half or more of this design's stacks partly crystallised, so its mean barriers aren't those of a wholly amorphous insulator."]}, "run_times": ["r²SCAN and HSE06 on the channel in our DFT code, 2 runs (3 to 12 atoms): 8 to 30 s each on 16 vCPUs (AMD EPYC, Intel Xeon).", "melt, quench and vibrations of the glass with PET-MAD, 6 runs (100 atoms): 794 to 1,457 s each on 4 vCPUs (AMD EPYC, Intel Xeon).", "r²SCAN relaxation of the glass in our DFT code, 6 runs (100 atoms): 71 to 793 s each on 16 vCPUs (AMD EPYC, Intel Xeon).", "levels of the glass in our DFT code, once with HSE06 and twice with dielectric-dependent PBE0, 6 runs (100 atoms): 268 to 374 s each on 16 vCPUs (AMD EPYC, Intel Xeon).", "melt and quench of the film with PET-MAD, 16 runs (122 atoms): 1,244 to 1,571 s each on 4 vCPUs (AMD EPYC).", "relaxation of the sheet on the film with PET-MAD and D3, 16 runs (158 atoms): 456 to 550 s each on 4 vCPUs (AMD EPYC).", "r²SCAN+rVV10 relaxation of the stack in our DFT code, 16 runs (158 atoms): 63 to 151 s each on 16 vCPUs (AMD EPYC)."]}